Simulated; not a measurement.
{"formula": "NiSnF6", "space_group": "R-3", "property": "altermagnetism and spin splitting", "method": {"name": "r²SCAN+U (U = 2.4 eV on Ni)", "program": "dft", "known_error": "Its classing of a given order agreed with a second analysis for all 137 antiferromagnets in our tests, so it is as sure as the calculated order and structure."}, "notes": ["These values belong to the calculated collinear order, which may well not be the real one, and another order would have others.", "The values leave out spin–orbit coupling.", "The remaining notes are on the crystal's structure and ground state.", "In our tests on five chlorides and bromides, the gap in r²SCAN with a U was up to 1.5 eV too narrow. We have tested no fluoride, whose gap may be several eV too narrow.", "r²SCAN+U can choose the wrong magnetic order, or give one to a crystal that really has none."], "structure": {"cell": {"a": 5.085, "c": 13.86}, "sites": [["Ni", "3a", 0, 0, 0], ["Sn", "3b", 0, 0, 0.5], ["F", "18f", 0.002, 0.3673, 0.2492]], "relaxed_in": "r²SCAN+U (U = 2.4 eV on Ni)", "starting_structure": "a calculated one from the Materials Project"}, "values": {"is_altermagnet": false, "largest_spin_moment_within_a_sphere_μB": 1.76}, "ground_state": {"method": "r²SCAN+U", "program": "dft", "energy_above_hull_meV_per_atom": 0, "magnetic_order": "antiferromagnetic"}, "notes_on_the_results": {"notes": ["In the calculated order, spins are parallel out to 5.08 Å, and opposed in all of the Ni–Ni pairs at 5.47 Å and in all at 7.47 Å. The real crystal's pattern can be another.", "It isn't an altermagnet, since a translation takes one spin's atoms to the other's, which makes the two spins' bands the same at every k-point. None of the orders that were searched is one."]}}